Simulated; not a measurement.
{"formula": "Bi2MnGaO6", "space_group": "P1", "property": "infrared spectrum", "method": {"name": "r²SCAN+U (U = 1.7 eV on Mn), from the harmonic vibrations at Γ and the Born charges, with those charges from Berry phases, and with the electronic permittivity in HSE06", "program": "dft", "known_error": "In our tests of r²SCAN on 200 measured infrared and Raman lines of 41 crystals, half of the frequencies were within 1.6% and nine in ten within 7%, soft ones worst, but no intensity was compared with a measurement; none of those tests was on a magnet."}, "notes": ["In our tests HSE06's electronic permittivity was 5% below the measured one in MnO, and 7 to 25% below PBEsol+U's in four oxides.", "By symmetry, the optical modes are 27A, seen in both Raman and infrared spectra.", "Only a few kinds of bond are examined in naming a mode's motion, so it may also stretch others.", "The lines are at their harmonic, transverse frequencies. Stability away from Γ wasn't calculated. Intensities are areas, averaged over directions and for a mole of the formula as it's written. A relative one has the largest as 100. Only the main shares of the kinetic energy are given.", "r²SCAN can greatly overstate the polar distortion of a salt of Pb or Bi, and the frequencies and the static permittivity may then be well off.", "The values leave out spin–orbit coupling.", "The remaining notes are on the crystal's structure and ground state.", "In our tests on oxides, the gap in r²SCAN with a U missed measured ones by 0.5 eV on average, and was about as often too wide as too narrow.", "r²SCAN+U can choose the wrong magnetic order, or give one to a crystal that really has none."], "structure": {"cell": {"a": 5.39, "b": 5.477, "c": 5.622, "alpha": 118.25, "beta": 117.44, "gamma": 90.56}, "sites": [["Bi", "1a", 0, 0, 0], ["Bi", "1a", 0.4783, 0.4956, 0.9888], ["Mn", "1a", 0.7627, 0.3367, 0.5541], ["Ga", "1a", 0.273, 0.8328, 0.5583], ["O", "1a", 0.0665, 0.1557, 0.5666], ["O", "1a", 0.106, 0.6539, 0.113], ["O", "1a", 0.4462, 0.1094, 0.0482], ["O", "1a", 0.5382, 0.6084, 0.6535], ["O", "1a", 0.6004, 0.1266, 0.6665], ["O", "1a", 0.9668, 0.6432, 0.5616]], "relaxed_in": "r²SCAN+U (U = 1.7 eV on Mn)", "starting_structure": "a calculated one from the Alexandria database"}, "values": {"infrared_active_lines": 27, "strongest_line_cm-1": 307, "its_intensity_km_per_mol": 1418, "total_intensity_km_per_mol": 10076, "highest_polar_longitudinal_frequency_cm-1": 682, "lines": [{"frequency_cm-1": 68, "symmetry": "A", "relative_intensity": 27, "raman_active": true, "kinetic_energy": "Bi 78%"}, {"frequency_cm-1": 90, "symmetry": "A", "relative_intensity": 9, "raman_active": true, "kinetic_energy": "Bi 86%"}, {"frequency_cm-1": 103, "symmetry": "A", "relative_intensity": 16, "raman_active": true, "kinetic_energy": "Bi 71%"}, {"frequency_cm-1": 123, "symmetry": "A", "relative_intensity": 18, "raman_active": true, "kinetic_energy": "Bi 64%, O 19%"}, {"frequency_cm-1": 148, "symmetry": "A", "relative_intensity": 30, "raman_active": true, "kinetic_energy": "Bi 39%, O 26%, Ga 20%"}, {"frequency_cm-1": 162, "symmetry": "A", "relative_intensity": 35, "raman_active": true, "kinetic_energy": "O 53%, Bi 27%"}, {"frequency_cm-1": 217, "symmetry": "A", "relative_intensity": 11, "raman_active": true, "kinetic_energy": "O 53%, Ga 37%"}, {"frequency_cm-1": 225, "symmetry": "A", "relative_intensity": 23, "raman_active": true, "kinetic_energy": "Mn 47%, O 28%, Ga 20%"}, {"frequency_cm-1": 240, "symmetry": "A", "relative_intensity": 47, "raman_active": true, "kinetic_energy": "O 45%, Ga 31%, Mn 19%"}, {"frequency_cm-1": 249, "symmetry": "A", "relative_intensity": 62, "raman_active": true, "kinetic_energy": "Ga 48%, O 44%"}, {"frequency_cm-1": 266, "symmetry": "A", "relative_intensity": 10, "raman_active": true, "kinetic_energy": "O 77%"}, {"frequency_cm-1": 282, "symmetry": "A", "relative_intensity": 31, "raman_active": true, "kinetic_energy": "O 63%, Mn 22%"}, {"frequency_cm-1": 301, "symmetry": "A", "relative_intensity": 17, "raman_active": true, "kinetic_energy": "O 96%"}, {"frequency_cm-1": 307, "symmetry": "A", "relative_intensity": 100, "raman_active": true, "kinetic_energy": "O 69%, Ga 18%"}, {"frequency_cm-1": 319, "symmetry": "A", "relative_intensity": 45, "raman_active": true, "kinetic_energy": "O 85%"}, {"frequency_cm-1": 341, "symmetry": "A", "relative_intensity": 56, "raman_active": true, "kinetic_energy": "O 59%, Mn 38%"}, {"frequency_cm-1": 344, "symmetry": "A", "relative_intensity": 27, "raman_active": true, "kinetic_energy": "O 73%, Mn 23%"}, {"frequency_cm-1": 367, "symmetry": "A", "relative_intensity": 4, "raman_active": true, "kinetic_energy": "O 95%"}, {"frequency_cm-1": 383, "symmetry": "A", "relative_intensity": 0, "raman_active": true, "kinetic_energy": "O 97%"}, {"frequency_cm-1": 397, "symmetry": "A", "relative_intensity": 19, "raman_active": true, "kinetic_energy": "O 90%"}, {"frequency_cm-1": 407, "symmetry": "A", "relative_intensity": 21, "raman_active": true, "kinetic_energy": "O 81%"}, {"frequency_cm-1": 440, "symmetry": "A", "relative_intensity": 8, "raman_active": true, "kinetic_energy": "O 92%", "motion": "stretches Mn–O and Ga–O"}, {"frequency_cm-1": 483, "symmetry": "A", "relative_intensity": 3, "raman_active": true, "kinetic_energy": "O 98%"}, {"frequency_cm-1": 530, "symmetry": "A", "relative_intensity": 9, "raman_active": true, "kinetic_energy": "O 94%", "motion": "stretches Ga–O"}, {"frequency_cm-1": 570, "symmetry": "A", "relative_intensity": 43, "raman_active": true, "kinetic_energy": "O 90%", "motion": "stretches Mn–O and Ga–O"}, {"frequency_cm-1": 581, "symmetry": "A", "relative_intensity": 37, "raman_active": true, "kinetic_energy": "O 91%", "motion": "stretches Mn–O and Ga–O"}, {"frequency_cm-1": 681, "symmetry": "A", "relative_intensity": 0, "raman_active": true, "kinetic_energy": "O 100%", "motion": "stretches Ga–O and Mn–O"}]}, "ground_state": {"method": "r²SCAN+U", "program": "dft", "energy_above_hull_meV_per_atom": 48, "magnetic_order": "ferromagnetic"}, "notes_on_the_results": {"notes": ["The Born charges, as means over directions and each element's atoms, are 4.55 for Bi, 3.25 for Mn, 3.73 for Ga and −2.68 for O. A line's dipole needn't follow from the mean Born charges, since their principal values run from 2.60 to 3.72 for Mn and from −3.68 to −1.65 for O.", "The remaining notes are on the crystal's structure and ground state.", "The gap depends on the magnetic order: on the k-points of the final runs in r²SCAN+U, an order with opposed spins at +3.8 meV per Mn has a gap about 0.4 eV wider than the given order's."]}, "run_times": {"this_property": ["r²SCAN+U finite-difference Γ-point phonons with their ground state (10 atoms, 210 k-points, spin-polarised): 12 min on 16 vCPUs (Intel Xeon).", "r²SCAN+U single point with Berry-phase polarisation, 61 runs (10 atoms, 7×7×7 k-mesh, spin-polarised): 14 to 53 s each on 16 vCPUs, summing to 28 min.", "HSE06 single point (10 atoms, 4×4×4 k-mesh, spin-polarised): 4.9 min on 16 vCPUs (Intel Xeon).", "HSE06 DFPT permittivity and Born charges with their ground state (10 atoms, 4×4×4 k-mesh, further k-points of its own for the field's response, spin-polarised): 14 min on 16 vCPUs (Intel Xeon).", "Together these used 16 vCPU-hours."]}}